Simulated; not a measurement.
{"material": "amorphous SiO₂/largely crystalline HfO₂ with an oxide layer of 75% Ba and 25% W", "family": "dipole layers between amorphous silica and largely crystalline hafnia", "design": {"dopant": "W", "codopant": "Ba", "share": 75}, "added_cations_1e14_per_cm2": {"Ba": 5.44, "W": 1.81}, "method": "Learned potentials made this structure. NEP89 quenched the two films, and PET-MAD relaxed them, and then, with every mass set to 25 u, melted the middle of the stack at 5000 K, held it at 3200 K for 4.5 ps, cooled it to 1400 K in 9 ps and then to 100 K, and relaxed it. r²SCAN at 500 eV (PAW, Γ point, dipole correction) then relaxed it for up to 12 steps, towards 0.12 eV/Å. Atoms tagged 0 stayed where the potentials put them, and those tagged 2 moved as one body. The undoped stacks' and crystalline oxides' values were calculated beforehand in the DFT code, with the same PAW files. A threshold shift is the vacuum step of a blank, which is the same stack with a layer of HfO₂, less this stack's.", "check_against_measurements": "This method missed its check: for six elements, differences between mean shifts were 0.32 V off, where 0.25 was allowed and predicting no change gives 0.44. That supports a large change's direction, and not its size. The other quantities are unchecked. No measured shift was compared for Ba. No measured shift was compared for W.", "limits": "There is no silicon channel, gate metal or fixed charge, and the layer was put at the interface by hand. The potentials have no explicit long-range electrostatics. PET-MAD's energies favour large dipoles more than r²SCAN's do, so it probably exaggerates differences between layers. The slab's free faces can set its gap. The melt's height is fixed by an assumed volume for each oxide, which the added thickness mostly repeats.", "note": "This is one small glass. Its step scatters from glass to glass by 0.6 to 1.2 V, depending on the layer, so only the mean of many is a prediction. A state's shares are as the DFT code divides it among the atoms, and another division would give other shares.", "zero_of_the_shifts": "The blank only adds HfO₂ to HfO₂, which should shift nothing, yet its vacuum step lies 0.26 ± 0.05 V from that of the stack with no layer, for an unknown cause. So the zero of these shifts is unsure by about that much, and those from the blank were mostly more negative than the measured ones.", "threshold_shift_of_all_cells_V": {"mean": -1.109, "standard_error": 0.077, "cells": 126, "mean_from_the_stack_with_no_layer": -0.844}, "r2SCAN": {"vacuum_step_hafnia_less_silica_eV": 0.361, "slab_gap_eV": 3.188, "highest_filled_state_shares": {"Si": 0.0, "O": 0.96, "Hf": 0.04, "W": 0.0, "Ba": 0.0}, "lowest_empty_state_shares": {"Si": 0.0, "O": 0.41, "Hf": 0.06, "W": 0.51, "Ba": 0.02}, "threshold_shift_V": -1.608, "largest_force_left_eV_per_angstrom": 0.082, "dopants": {"Ba": {"effective_coordination_number": 6.0, "oxygen_bond_angstrom": 2.742, "share_of_its_oxygens_on_Si": 0.33, "share_of_its_oxygens_on_Hf": 0.64}, "W": {"effective_coordination_number": 4.13, "oxygen_bond_angstrom": 1.804, "share_of_its_oxygens_on_Si": 0.0, "share_of_its_oxygens_on_Hf": 0.67}}, "Si_O_Si_bridges": 45, "oxygens_on_one_Si": 6, "O_O_bonds": 0}, "structure_from_the_learned_potentials": {"cell_angstrom": [10.5, 10.5, 30.0], "elements": "Si O O O O O O Si O Si O O Si O Si Si O O O O O O O Si O Si Si Si O Si O O Si O Si O O O Si Si O O O O O O Si Si O O O O O O Si Si O O O O O Si Si O O O O Si O Si O Si Hf O O Hf O O Hf Hf Hf O O Hf O O Hf O O O O O O Hf Hf O O Hf O O O O O O O O Hf O O Hf O O Hf Hf O O Hf O O O O O O Hf O Hf O O O Hf O O O Hf Hf Hf Hf O O O O O Hf Hf O O O W O O O Ba O O O Ba W O Ba Ba O O Ba Ba", "tags": "11101010101011101001100101010110001111101001011000011100110100110100000121111222111222112121221211121112111222122122121122212111121221212121222211111111111111111111", "positions_angstrom": [[8.341, 3.419, 11.557], [2.428, 9.414, 12.12], [0.284, 5.491, 13.573], [4.388, 4.452, 6.151], [0.745, 7.348, 11.762], [7.135, 4.186, 6.084], [1.858, 2.613, 11.813], [8.097, 5.47, 6.459], [7.373, 2.185, 12.02], [2.338, 1.19, 5.895], [6.163, 1.351, 9.891], [5.652, 2.505, 7.528], [5.6, 7.211, 9.694], [7.005, 6.414, 9.992], [5.762, 6.514, 14.047], [0.326, 8.301, 8.52], [8.303, 0.138, 10.471], [5.387, 7.601, 8.129], [7.51, 8.94, 7.062], [6.368, 10.33, 12.234], [7.454, 1.225, 16.089], [2.685, 3.723, 7.863], [7.8, 0.941, 7.652], [0.693, 3.262, 10.868], [9.202, 10.196, 5.506], [7.023, 0.855, 11.156], [0.176, 9.542, 5.838], [1.102, 5.863, 12.239], [9.549, 5.746, 5.758], [3.461, 2.412, 11.338], [8.188, 8.403, 11.764], [5.148, 8.707, 5.867], [6.307, 1.23, 8.3], [0.181, 9.492, 7.452], [1.342, 8.752, 11.199], [4.075, 3.916, 11.136], [9.452, 8.368, 9.42], [4.391, 6.406, 10.436], [7.372, 5.085, 9.162], [5.132, 10.328, 6.123], [5.251, 5.447, 12.87], [1.743, 5.409, 5.923], [5.978, 4.854, 8.365], [0.722, 4.866, 10.995], [0.517, 6.892, 7.73], [3.296, 1.867, 9.783], [4.105, 5.417, 11.693], [0.481, 6.482, 6.156], [0.49, 7.967, 5.37], [2.345, 2.781, 5.438], [3.814, 0.568, 5.578], [5.793, 8.554, 10.577], [1.546, 8.565, 9.58], [9.813, 2.714, 11.523], [2.765, 4.144, 6.293], [6.256, 7.944, 6.798], [7.867, 3.867, 10.087], [10.356, 9.668, 15.625], [8.501, 5.274, 8.035], [4.202, 1.663, 12.506], [6.557, 0.323, 5.46], [7.849, 10.387, 6.391], [6.616, 8.738, 11.956], [0.01, 9.742, 11.374], [1.267, 0.123, 5.266], [0.866, 2.709, 9.375], [5.297, 0.058, 7.749], [2.272, 2.344, 8.608], [1.971, 1.234, 7.479], [5.749, 4.013, 6.974], [7.004, 6.656, 6.179], [9.103, 9.254, 10.726], [10.022, 2.277, 24.299], [7.198, 9.587, 18.916], [2.1, 0.575, 20.977], [8.951, 3.87, 19.787], [9.864, 2.141, 19.466], [3.624, 4.026, 24.726], [2.182, 7.525, 23.204], [4.773, 5.774, 24.292], [1.75, 5.622, 20.048], [7.522, 8.817, 15.921], [4.737, 8.041, 20.14], [10.02, 5.776, 24.308], [6.022, 5.775, 22.707], [6.064, 0.524, 24.673], [1.26, 9.314, 20.446], [2.01, 3.936, 21.105], [8.873, 7.528, 24.734], [0.401, 2.141, 16.423], [8.876, 0.533, 24.734], [7.44, 0.583, 21.126], [8.874, 4.025, 24.729], [4.771, 9.272, 24.298], [6.084, 9.328, 20.601], [0.772, 9.27, 22.722], [1.926, 4.791, 15.903], [8.94, 2.493, 16.971], [9.838, 9.464, 20.103], [0.815, 4.028, 24.672], [7.165, 7.568, 21.082], [1.555, 9.328, 18.478], [6.508, 5.841, 19.003], [3.3, 9.273, 22.91], [1.855, 7.476, 20.957], [5.004, 0.496, 20.156], [2.618, 2.365, 20.024], [8.551, 2.278, 22.91], [0.816, 0.527, 24.672], [7.437, 7.527, 23.201], [3.746, 5.692, 19.779], [3.624, 7.525, 24.725], [10.023, 9.276, 24.309], [5.502, 6.259, 20.586], [8.55, 9.279, 22.923], [3.296, 5.775, 22.909], [2.302, 2.907, 16.842], [0.779, 2.276, 22.717], [4.46, 3.0, 19.849], [2.418, 1.378, 18.206], [0.77, 5.78, 22.72], [3.303, 2.274, 22.916], [6.065, 4.032, 24.673], [6.102, 2.199, 20.564], [3.625, 0.523, 24.729], [8.657, 0.422, 19.484], [10.176, 5.356, 19.99], [8.712, 4.216, 17.87], [8.759, 3.416, 15.182], [7.438, 0.528, 23.206], [1.877, 7.672, 15.517], [8.549, 5.778, 22.919], [6.064, 7.521, 24.668], [1.077, 0.094, 17.067], [7.435, 4.028, 23.2], [8.932, 5.159, 14.403], [4.771, 2.275, 24.305], [7.324, 3.883, 21.028], [6.025, 2.281, 22.722], [2.72, 5.809, 12.438], [0.814, 7.527, 24.682], [6.025, 9.271, 22.715], [2.186, 4.024, 23.2], [2.188, 0.524, 23.202], [9.348, 0.379, 17.482], [4.205, 2.927, 16.322], [4.661, 6.84, 15.127], [8.544, 10.193, 15.644], [1.315, 6.524, 18.035], [7.279, 2.049, 18.872], [9.792, 6.324, 15.995], [8.597, 7.253, 18.669], [6.029, 7.921, 13.206], [8.611, 0.112, 13.934], [7.083, 5.866, 14.704], [3.695, 9.123, 14.194], [1.084, 6.329, 16.29], [2.443, 0.416, 15.689], [0.675, 0.783, 13.478], [5.817, 2.78, 14.154], [2.084, 3.886, 18.544], [8.236, 4.587, 12.61], [4.691, 5.391, 17.365], [5.137, 0.636, 17.611]]}, "structure_after_r2SCAN": {"cell_angstrom": [10.5, 10.5, 30.0], "elements": "Si O O O O O O Si O Si O O Si O Si Si O O O O O O O Si O Si Si Si O Si O O Si O Si O O O Si Si O O O O O O Si Si O O O O O O Si Si O O O O O Si Si O O O O Si O Si O Si Hf O O Hf O O Hf Hf Hf O O Hf O O Hf O O O O O O Hf Hf O O Hf O O O O O O O O Hf O O Hf O O Hf Hf O O Hf O O O O O O Hf O Hf O O O Hf O O O Hf Hf Hf Hf O O O O O Hf Hf O O O W O O O Ba O O O Ba W O Ba Ba O O Ba Ba", "tags": "11101010101011101001100101010110001111101001011000011100110100110100000121111222111222112121221211121112111222122122121122212111121221212121222211111111111111111111", "positions_angstrom": [[8.362, 3.48, 11.563], [2.515, 9.477, 12.035], [0.259, 5.541, 13.45], [4.388, 4.452, 6.151], [0.792, 7.419, 11.703], [7.135, 4.186, 6.084], [1.908, 2.731, 11.77], [8.097, 5.47, 6.459], [7.4, 2.235, 12.002], [2.338, 1.19, 5.895], [6.182, 1.362, 9.887], [5.652, 2.505, 7.528], [5.627, 7.251, 9.698], [7.014, 6.422, 9.987], [5.741, 6.595, 14.025], [0.326, 8.301, 8.52], [8.339, 0.184, 10.466], [5.387, 7.601, 8.129], [7.51, 8.94, 7.062], [6.406, 10.364, 12.226], [7.51, 1.432, 15.999], [2.685, 3.723, 7.863], [7.8, 0.941, 7.652], [0.711, 3.331, 10.833], [9.202, 10.196, 5.506], [7.058, 0.898, 11.158], [0.176, 9.542, 5.838], [1.103, 5.917, 12.146], [9.549, 5.746, 5.758], [3.506, 2.476, 11.307], [8.26, 8.46, 11.775], [5.148, 8.707, 5.867], [6.307, 1.23, 8.3], [0.181, 9.492, 7.452], [1.408, 8.813, 11.148], [4.145, 3.969, 11.072], [9.465, 8.392, 9.425], [4.406, 6.492, 10.45], [7.372, 5.088, 9.165], [5.132, 10.328, 6.123], [5.221, 5.506, 12.874], [1.743, 5.409, 5.923], [5.978, 4.854, 8.365], [0.726, 4.939, 10.878], [0.517, 6.892, 7.73], [3.317, 1.893, 9.767], [4.112, 5.458, 11.672], [0.481, 6.482, 6.156], [0.49, 7.967, 5.37], [2.345, 2.781, 5.438], [3.814, 0.568, 5.578], [5.892, 8.614, 10.521], [1.576, 8.593, 9.527], [9.847, 2.806, 11.535], [2.765, 4.144, 6.293], [6.256, 7.944, 6.798], [7.891, 3.878, 10.073], [10.401, 9.853, 15.577], [8.501, 5.274, 8.035], [4.24, 1.726, 12.477], [6.557, 0.323, 5.46], [7.849, 10.387, 6.391], [6.681, 8.783, 11.924], [0.079, 9.809, 11.322], [1.267, 0.123, 5.266], [0.862, 2.703, 9.363], [5.297, 0.058, 7.749], [2.272, 2.344, 8.608], [1.971, 1.234, 7.479], [5.749, 4.013, 6.974], [7.004, 6.656, 6.179], [9.16, 9.312, 10.723], [10.167, 2.67, 24.133], [7.292, 9.945, 18.775], [2.234, 0.956, 20.818], [9.109, 4.25, 19.608], [9.939, 2.495, 19.155], [3.769, 4.419, 24.559], [2.327, 7.918, 23.038], [4.918, 6.168, 24.125], [1.909, 6.004, 19.879], [7.569, 9.04, 15.77], [4.833, 8.436, 19.996], [10.165, 6.17, 24.141], [6.167, 6.168, 22.54], [6.209, 0.917, 24.507], [1.396, 9.681, 20.335], [2.188, 4.313, 20.919], [9.017, 7.921, 24.568], [0.484, 2.373, 16.304], [9.021, 0.926, 24.567], [7.565, 0.968, 20.959], [9.018, 4.418, 24.563], [4.916, 9.665, 24.131], [6.169, 9.716, 20.471], [0.917, 9.663, 22.556], [1.982, 5.018, 15.691], [9.0, 2.73, 16.94], [9.971, 9.814, 19.972], [0.96, 4.421, 24.506], [7.283, 7.974, 20.914], [1.682, 9.622, 18.365], [6.642, 6.22, 18.88], [3.445, 9.666, 22.744], [1.999, 7.842, 20.799], [5.091, 0.904, 20.056], [2.806, 2.724, 19.863], [8.696, 2.671, 22.744], [0.961, 0.92, 24.506], [7.582, 7.92, 23.034], [3.898, 6.062, 19.616], [3.769, 7.918, 24.558], [10.168, 9.669, 24.143], [5.63, 6.664, 20.443], [8.695, 9.672, 22.756], [3.441, 6.168, 22.742], [2.352, 3.202, 16.704], [0.924, 2.669, 22.55], [4.644, 3.387, 19.584], [2.505, 1.686, 18.075], [0.915, 6.173, 22.554], [3.448, 2.667, 22.749], [6.21, 4.425, 24.506], [6.254, 2.591, 20.382], [3.77, 0.916, 24.562], [8.766, 0.727, 19.352], [10.336, 5.733, 19.756], [8.779, 4.533, 17.71], [8.81, 3.598, 15.113], [7.583, 0.921, 23.039], [1.89, 7.878, 15.131], [8.694, 6.171, 22.753], [6.209, 7.914, 24.502], [1.161, 0.357, 16.961], [7.58, 4.421, 23.034], [8.939, 5.323, 14.359], [4.916, 2.668, 24.138], [7.492, 4.248, 20.842], [6.17, 2.674, 22.555], [2.706, 5.796, 12.378], [0.959, 7.92, 24.516], [6.17, 9.664, 22.549], [2.331, 4.418, 23.033], [2.332, 0.917, 23.035], [9.415, 0.617, 17.356], [4.25, 3.105, 16.163], [4.658, 7.014, 15.085], [8.605, 10.421, 15.549], [1.516, 6.838, 17.779], [7.387, 2.363, 18.672], [9.867, 6.536, 15.844], [8.706, 7.628, 18.521], [6.071, 7.941, 13.129], [8.714, 0.348, 13.839], [7.04, 5.92, 14.695], [3.86, 9.359, 14.111], [1.18, 6.586, 16.056], [2.515, 0.536, 15.566], [0.784, 0.87, 13.433], [5.906, 2.98, 14.127], [2.242, 4.218, 18.377], [8.194, 4.671, 12.579], [4.847, 5.519, 17.314], [5.172, 0.892, 17.496]]}, "run_times": ["melt and quench of 2 cells with the learned potential PET-MAD, 64 runs (164 atoms): 1,806 to 5,911 s each on 4 vCPUs (AMD EPYC, Intel Xeon).", "r²SCAN relaxation, 127 runs (164 atoms): 127 to 850 s each on 16 vCPUs (AMD EPYC, Intel Xeon).", "HSE06 single point, 4 runs (164 atoms): 457 to 719 s each on 16 vCPUs (AMD EPYC)."]}